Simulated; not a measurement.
{"formula": "Cs2In4O7", "space_group": "P-31m", "property": "electric field gradients and quadrupole couplings", "method": {"name": "r²SCAN", "program": "dft", "known_error": "In our tests on 74 crystals, 83 quadrupole couplings of various elements lay typically 10% from the measured ones, and within 25% four times in five, though small ones can be far off."}, "notes": ["The gradients are for atoms at rest. Vzz is the tensor's principal value of largest size. A coupling is the size of eQVzz/h, for the isotope's tabulated quadrupole moment Q (Stone, IAEA, INDC(NDS)-0833, 2021). A site's number counts its element's sites in the structure's order.", "Spin–orbit coupling is left out, which can move the gradients at and beside In. In our tests it moved some heavy elements' by next to nothing, and Bi's in Bi₂Se₃ by over half.", "The remaining notes are on the crystal's structure and ground state.", "The gap of an oxide of Zn, Cd, In or tetravalent Sn in r²SCAN is often half the real one."], "caution": "Some of these results are doubtful; see the notes after them.", "structure": {"cell": {"a": 5.729, "c": 7.468}, "sites": [["Cs", "2c", "1/3", "2/3", 0], ["In", "2d", "1/3", "2/3", 0.5], ["In", "2e", 0, 0, 0.2764], ["O", "1a", 0, 0, 0], ["O", "6k", 0.353, 0, 0.3413]], "relaxed_in": "r²SCAN", "starting_structure": "a calculated one, made by putting other elements into a structure from the Materials Project or the Crystallography Open Database and relaxing it with the learned potential PET-OMat"}, "values": {"sites": {"Cs": {"Vzz_1e21_V_per_m2": -9.86, "asymmetry": 0.0, "isotope": "133Cs", "quadrupole_coupling_size_MHz": 0.817, "highest_NQR_line_MHz": 0.175}, "In1": {"Vzz_1e21_V_per_m2": 3.69, "asymmetry": 0.0, "Vzz_axis": "along c", "isotope": "115In", "quadrupole_coupling_size_MHz": 68.8, "highest_NQR_line_MHz": 11.5}, "In2": {"Vzz_1e21_V_per_m2": 3.71, "asymmetry": 0.0, "Vzz_axis": "along c (towards a neighbouring O)", "isotope": "115In", "quadrupole_coupling_size_MHz": 69.3, "highest_NQR_line_MHz": 11.5}, "O1": {"Vzz_1e21_V_per_m2": 9.91, "asymmetry": 0.0, "isotope": "17O", "quadrupole_coupling_size_MHz": 6.14, "highest_NQR_line_MHz": 1.84}, "O2": {"Vzz_1e21_V_per_m2": 6.01, "asymmetry": 0.99, "isotope": "17O", "quadrupole_coupling_size_MHz": 3.72, "highest_NQR_line_MHz": 0.987}}}, "ground_state": {"method": "r²SCAN", "program": "dft", "energy_above_hull_meV_per_atom": 21, "magnetic_order": "none"}, "notes_on_the_results": {"notes": ["By Löwdin's projections, In1's p orbital along the axis of Vzz holds 0.39 electrons, and the two across it 0.39 each on average; In2's p orbital along the axis of Vzz holds 0.40 electrons, and the two across it 0.39 each on average. These counts move charge from anions to cations, so they compare only between sites with like neighbours, and to about 0.03 electron. In our tests an imbalance of under 0.2 electron followed the gradient poorly.", "Where the asymmetry is near 1, Vzz's sign and axis say little."]}, "run_times": {"this_property": ["r²SCAN single point with electric field gradients (13 atoms, 245 k-points): 14 s on 4 vCPUs (Intel Xeon).", "r²SCAN single point (13 atoms, 245 k-points): 19 s on 4 vCPUs (Intel Xeon).", "Together these used 2.2 vCPU-minutes."]}}